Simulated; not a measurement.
{"formula": "Ce4N2Te2Se", "space_group": "C2/m", "property": "magnetic ground state among collinear orders", "method": {"name": "r²SCAN+rVV10", "program": "dft", "known_error": "On compounds of Ce, Yb and the actinides in our tests, it told rightly whether a magnet has a net moment or is an antiferromagnet in 29 of 41, and gave moments to 30 of 43 that have no magnetic order. Its competing phases and elements may have used any of our builds. Put on one zero, their energies agreed within 0.13 meV per atom in nine of ten, but about one magnetic run in fifty ended in another state."}, "notes": ["The moments are spins alone, and a site's is that within a sphere whose radius is about 0.4 of its atom's shortest bond.", "A label such as Ce1 counts that element's sites, in the structure's order.", "The polarisation is averaged over about 0.1 eV.", "r²SCAN leaves the 4f electron of trivalent Ce at the Fermi level, which can make an insulator a metal. A partly filled 4f shell has several states in r²SCAN, and a calculation can end in one that is up to 0.1 eV per atom above the lowest.", "r²SCAN+rVV10 can give a metal moments that are too large, or that the real one lacks, and can choose the wrong order.", "The moment on Ce is the spin alone, without the orbital moment, which opposes the spin and is usually larger."], "caution": "Some of these results are doubtful; see the notes after them.", "structure": {"cell": {"a": 15.772, "b": 4.1, "c": 7.647, "beta": 110.88}, "sites": [["Ce", "4i", 0.2127, 0, 0.1538], ["Ce", "4i", 0.462, 0, 0.2412], ["N", "4i", 0.3246, 0, 0.023], ["Te", "4i", 0.1332, 0, 0.5365], ["Se", "2a", 0, 0, 0]], "relaxed_in": "r²SCAN+rVV10", "starting_structure": "a calculated one from the Alexandria database"}, "values": {"magnetic_order": "ferromagnetic", "kind_of_order_is_decided_in_this_method": false, "net_moment_μB_per_formula_unit": 3.89, "magnetisation_T": 0.2, "site_moments_μB": {"Ce1": 0.79, "Ce2": 0.91, "N": -0.05}, "spin_polarisation_at_fermi_level_percent": 80, "with_spin_orbit": {"sizes_of_spin_moments_μB": {"Ce": {"from": 0.77, "to": 0.89}}, "net_spin_moment_μB_per_formula_unit": 3.81}, "without_it_on_the_same_k_points": {"sizes_of_spin_moments_μB": {"Ce": {"from": 0.79, "to": 0.91}}, "net_spin_moment_μB_per_formula_unit": 3.88}, "list_of_orders": [{"order": "parallel spins", "energy_meV_per_magnetic_atom": 0}, {"order": "spins opposed in half of the Ce1–Ce1 pairs at 3.62 Å, none of the Ce1–Ce2 pairs at 3.75 Å, none of the Ce2–Ce2 pairs at 4.27 Å, all at 5.92 Å, all of the Ce1–Ce1 pairs at 6.27 Å and half of the Ce1–Ce2 pairs at 6.50 Å", "energy_meV_per_magnetic_atom": 1.9}, {"order": "spins opposed in half of the Ce1–Ce1 pairs at 3.62 Å, none of the Ce1–Ce2 pairs at 3.75 Å, all of the Ce2–Ce2 pairs at 4.27 Å, none at 5.92 Å, none of the Ce1–Ce1 pairs at 6.27 Å and half of the Ce1–Ce2 pairs at 6.50 Å", "energy_meV_per_magnetic_atom": 2.0}, {"order": "spins opposed in all of the Ce1–Ce1 pairs at 3.62 Å, all of the Ce1–Ce2 pairs at 3.75 Å, all of the Ce2–Ce2 pairs at 4.27 Å, all at 5.92 Å, all of the Ce1–Ce1 pairs at 6.27 Å and all of the Ce1–Ce2 pairs at 6.50 Å", "energy_meV_per_magnetic_atom": 6.0}]}, "ground_state": {"method": "r²SCAN+rVV10", "program": "dft", "energy_above_hull_meV_per_atom": 0}, "notes_on_the_results": {"notes": ["The values with spin–orbit coupling rest on a further run, with no atom moved and the spins started along c. All the others leave it out. A first run with the coupling lost most or all of the spin moments, or their order, so the values with it are from a repeat, which started from larger moments and ended lower in energy. A small change in Ce's spin doesn't show that the coupling matters little.", "By their coarse meshes of k-points, the list's energies can be several meV off.", "The magnetic order is undecided, since the lowest states are too close to rank with confidence. One of them has opposed spins and no net moment, and the values are for another. The pairs that Te or Se bridges at over 140° are Ce–Se–Ce at 5.92 Å (180°) and 6.27 Å (180°); and Ce–Te–Ce at 6.50 Å (140°) and 6.90 Å (175°).", "This is the lowest state found from 28 collinear starts. The list's distances and energies, per Ce, are from rougher runs with fewer k-points, on the structure relaxed from parallel spins. With the full k-points, and relaxed only where that promised a gain, the best other state lies 2.0 meV per Ce higher. The list leaves out further states, from +2.4 up.", "It isn't a half-metal: the minority spin has a gap of 1.26 eV, but the Fermi level lies 0.14 eV above it."]}}